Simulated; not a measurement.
{"formula": "YHfCo2", "space_group": "P4/mmm", "property": "relaxed structure and formation energy", "method": {"name": "r²SCAN", "program": "dft", "known_error": "On magnetic metals in our tests, it missed measured formation enthalpies by 0.08 eV per atom and volumes by 2% on average. Its competing phases and elements may have used any of our builds. Put on one zero, their energies agreed within 0.13 meV per atom in nine of ten, but about one magnetic run in fifty ended in another state."}, "notes": ["A learned potential took the relaxation's first steps, and DFT finished it. No distortion of lower symmetry was looked for, except any that an order of spins or orbitals brings, so the crystal may be unstable against one.", "The values with spin–orbit coupling rest on a further run, with no atom moved and the spins started along c. All the others leave it out.", "The hull is built from a list of measured and predicted phases of these elements, in the same method. Most of those were relaxed by a learned potential and then loosely by DFT, which in a few left the potential's cell as it was.", "In our tests the cohesive energies of 22 transition metals missed by 0.4 eV per atom on average, and a compound carries its elements' errors in proportion.", "The states at the Fermi level are averaged over about 0.1 eV.", "The formation energy is relative to hcp Y (ferromagnetic in r²SCAN, unlike the real metal; the moments lower that metal by about 40 meV per Y atom), hcp Hf and ferromagnetic fcc Co (lower in r²SCAN than its usual form).", "r²SCAN puts the magnetic metals Cr, Fe and Co too low in energy beside many of their compounds, so one that has been made can seem unstable, most of all where that element is among its competing phases. In our tests, the formation energies of CoSb, Co₂P, Zr₂Co, HfCo₂, FeGe, FeSi and Cr₃Si lay about 0.1 to 0.2 eV per atom above measured ones, but those of Pt's alloys with Cr or Fe (CrPt₃, FePt, FePt₃ and Fe₃Pt) lay about as far below.", "r²SCAN can give a metal moments that are too large, or that the real one lacks, and can choose the wrong order."], "caution": "Some of these results are doubtful; see the notes after them.", "structure": {"cell": {"a": 3.246, "c": 6.622}, "sites": [["Y", "1a", 0, 0, 0], ["Hf", "1b", 0, 0, 0.5], ["Co", "2h", 0.5, 0.5, 0.2799]], "relaxed_in": "r²SCAN", "before_relaxation": {"source": "a calculated one from the Alexandria database", "space_group": "P4/mmm", "cell": {"a": 3.214, "c": 6.623}, "sites": [["Y", "1a", 0, 0, 0], ["Hf", "1b", 0, 0, 0.5], ["Co", "2h", 0.5, 0.5, 0.2823]]}}, "values": {"formation_energy_eV_per_atom": -0.256, "energy_above_hull_meV_per_atom": 11, "cohesive_energy_eV_per_atom": 5.24, "band_gap_eV": 0.0, "states_at_fermi_level_per_eV_per_atom": 0.42, "unenhanced_sommerfeld_coefficient_mJ_per_K2_per_mol_of_atoms": 0.98, "density_g_per_cm3": 9.17, "volume_Å3_per_atom": 17.44, "magnetic_order": "ferromagnetic", "kind_of_order_is_decided_in_this_method": false, "net_moment_μB_per_formula_unit": 1.32, "formation_energy_with_spin_orbit_eV_per_atom": -0.261, "band_gap_with_spin_orbit_eV": 0.0, "states_at_fermi_level_with_spin_orbit_per_eV_per_atom": 0.43, "dimensions_of_bonding": 3, "is_polar": false, "nearest_neighbours_Å": {"Hf–Co": 2.72, "Y–Co": 2.95}, "neighbours": {"Y": "8 Co at 2.95 Å, 4 Y at 3.25 Å and 2 Hf at 3.31 Å", "Hf": "8 Co at 2.72 Å, 4 Hf at 3.25 Å and 2 Y at 3.31 Å", "Co": "4 Hf at 2.72 Å, 5 Co (1 at 2.92 and 4 at 3.25 Å) and 4 Y at 2.95 Å"}, "lowest_mixture_of_other_formulas": [{"formula": "YHf2Co3", "space_group": "P4/mmm", "share_of_atoms": 0.75, "formation_energy_eV_per_atom": -0.317, "structure_is_from": "Alexandria"}, {"formula": "YCo", "space_group": "R-3m", "share_of_atoms": 0.25, "formation_energy_eV_per_atom": -0.116, "structure_is_from": "the Materials Project"}], "energy_above_that_mixture_meV_per_atom": 11}, "notes_on_the_results": {"notes": ["Another structure of this formula, one built by analogy in space group Fm-3m, lies 71 meV per atom above the crystal.", "The magnetic order is undecided, since the lowest states are too close to rank with confidence."]}, "run_times": {"relaxation_and_ground_state": ["The learned potential PET-OMat, first guess at the structure, which DFT may not use (4 atoms): 11 s on 4 vCPUs (AMD EPYC).", "r²SCAN single point, 14 runs: from 6 s (4 atoms, 128 k-points, spin-polarised) to 33 s (8 atoms, 288 k-points, spin-polarised, light settings) on 4 vCPUs (AMD EPYC), summing to 4.4 min.", "r²SCAN single point (8 atoms, 1,536 k-points, spin-polarised): 22 s on 16 vCPUs (AMD EPYC).", "r²SCAN relaxation (4 atoms, 512 k-points, spin-polarised, 5 steps): 18 s on 4 vCPUs (AMD EPYC).", "r²SCAN relaxation, 5 runs (spin-polarised): from 13 s (8 atoms, 256 k-points, 6 steps) to 35 s (8 atoms, 1,536 k-points, 4 steps) on 16 vCPUs (AMD EPYC), summing to 1.7 min.", "r²SCAN single point with band energies (4 atoms, 3,072 k-points, bands at 269 k-points, spin-polarised): 14 s on 16 vCPUs (AMD EPYC).", "r²SCAN single point with density of states (4 atoms, 2,000 k-points, spin-polarised): 19 s on 4 vCPUs (AMD EPYC).", "r²SCAN+SOC single point with density of states (4 atoms, 2,000 k-points): 22 s on 16 vCPUs (AMD EPYC).", "Together these used 64 vCPU-minutes."]}}